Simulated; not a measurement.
{"formula": "Sc3Rh4Bi", "space_group": "R-3m", "property": "electric field gradients and quadrupole couplings", "method": {"name": "r²SCAN", "program": "dft", "known_error": "In our tests on 74 crystals, 83 quadrupole couplings of various elements lay typically 10% from the measured ones, and within 25% four times in five, though small ones can be far off."}, "notes": ["The gradients are for atoms at rest. Vzz is the tensor's principal value of largest size. A coupling is the size of eQVzz/h, for the isotope's tabulated quadrupole moment Q (Stone, IAEA, INDC(NDS)-0833, 2021, and for Bi arXiv:2503.19488). A site's number counts its element's sites in the structure's order. The gradients are calculated with harder PAW data than usual, which can change the gradients at elements other than Bi by about a tenth.", "Spin–orbit coupling is left out, which can move the gradients at and beside Bi. In our tests it moved some heavy elements' by next to nothing, and Bi's in Bi₂Se₃ by over half."], "structure": {"cell": {"a": 4.535, "c": 23.052}, "sites": [["Sc", "3a", 0, 0, 0], ["Sc", "6c", 0, 0, 0.2497], ["Rh", "6c", 0, 0, 0.1143], ["Rh", "6c", 0, 0, 0.3714], ["Bi", "3b", 0, 0, 0.5]], "relaxed_in": "r²SCAN", "starting_structure": "a calculated one from the Alexandria database"}, "values": {"sites": {"Sc1": {"Vzz_1e21_V_per_m2": -1.32, "asymmetry": 0.0, "isotope": "45Sc", "quadrupole_coupling_size_MHz": 7.04, "highest_NQR_line_MHz": 1.51}, "Sc2": {"Vzz_1e21_V_per_m2": 1.74, "asymmetry": 0.0, "isotope": "45Sc", "quadrupole_coupling_size_MHz": 9.25, "highest_NQR_line_MHz": 1.98}, "Rh1": {"Vzz_1e21_V_per_m2": 5.0, "asymmetry": 0.0}, "Rh2": {"Vzz_1e21_V_per_m2": -2.79, "asymmetry": 0.0}, "Bi": {"Vzz_1e21_V_per_m2": -6.6, "asymmetry": 0.0, "Vzz_axis": "along c (towards a neighbouring Rh)", "isotope": "209Bi", "quadrupole_coupling_size_MHz": 67.4, "highest_NQR_line_MHz": 11.2}}}, "ground_state": {"method": "r²SCAN", "program": "dft", "energy_above_hull_meV_per_atom": 41, "magnetic_order": "none"}, "notes_on_the_results": {"notes": ["By Löwdin's projections, Bi's p orbital along the axis of Vzz holds 1.21 electrons, and the two across it 1.18 each on average. These counts move charge from anions to cations, so they compare only between sites with like neighbours, and to about 0.03 electron. In our tests an imbalance of under 0.2 electron followed the gradient poorly.", "At Sc1, Sc2, Rh1 and Rh2, a coarser mesh of k-points may change the gradient by up to a quarter, or by 0.04 × 10²¹ V/m² where it is small."]}, "run_times": {"this_property": ["r²SCAN single point with electric field gradients (8 atoms, 2,916 k-points, 800 eV cutoff): 28 s on 16 vCPUs (AMD EPYC).", "r²SCAN single point with electric field gradients (8 atoms, 1,372 k-points, 800 eV cutoff): 50 s on 4 vCPUs (AMD EPYC).", "r²SCAN single point (8 atoms, 864 k-points): 21 s on 4 vCPUs (AMD EPYC).", "Together these used 12 vCPU-minutes."]}}